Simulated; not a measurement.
{"formula": "YMo16O44", "space_group": "P1", "property": "vacancy", "of": {"defect": "O vacancy", "site": ["O", "1a", 0.0009, 0.5258, 0.7486], "charge": 0}, "method": {"name": "r²SCAN+U (U = 2.7 eV on Mo) supercell, relaxed in a fixed cell", "program": "dft", "known_error": ""}, "notes": ["It is in a ferrimagnetic supercell of 61 atoms that repeats every 10.9 Å.", "With a U, the energy of elemental O has a shift that is fitted to measured formation enthalpies.", "In the compound the chemical potential of O is at most its element's, and wherever it is lower, the vacancy costs less by as much.", "Only the neutral defect was calculated, though in a crystal with a gap a charged one may cost less.", "An element's sites are numbered in the order in which the structure lists them.", "The remaining notes are on the crystal's structure and ground state.", "The gap in r²SCAN+U may be too narrow, but a U on Mo or W can also open a gap in a crystal that is really a metal.", "r²SCAN+U can choose the wrong magnetic order, or give one to a crystal that really has none.", "With a U, an order of the d orbitals can distort a crystal far more than it really does."], "caution": "Some of these results are doubtful; see the notes after them.", "structure": {"cell": {"a": 10.884, "b": 10.9, "c": 11.18, "alpha": 90.25, "beta": 118.83, "gamma": 119.95}, "sites": [["Y", "1a", 0, 0, 0], ["Mo", "1a", 0.1989, 0.3421, 0.625], ["Mo", "1a", 0.2303, 0.5761, 0.3822], ["Mo", "1a", 0.2544, 0.6285, 0.8704], ["Mo", "1a", 0.2725, 0.8376, 0.1505], ["Mo", "1a", 0.2786, 0.8586, 0.624], ["Mo", "1a", 0.2844, 0.1231, 0.8527], ["Mo", "1a", 0.2998, 0.1494, 0.4424], ["Mo", "1a", 0.313, 0.4349, 0.147], ["Mo", "1a", 0.6917, 0.57, 0.8525], ["Mo", "1a", 0.7057, 0.8534, 0.5582], ["Mo", "1a", 0.7222, 0.881, 0.1492], ["Mo", "1a", 0.7257, 0.1485, 0.3772], ["Mo", "1a", 0.7337, 0.163, 0.8497], ["Mo", "1a", 0.7545, 0.3763, 0.1284], ["Mo", "1a", 0.778, 0.4286, 0.6245], ["Mo", "1a", 0.8041, 0.655, 0.3771], ["O", "1a", 0.0009, 0.5258, 0.7486], ["O", "1a", 0.0077, 0.4795, 0.2538], ["O", "1a", 0.0436, 0.7697, 0.5039], ["O", "1a", 0.0922, 0.8396, 0.084], ["O", "1a", 0.1709, 0.0074, 0.9196], ["O", "1a", 0.1756, 0.0885, 0.255], ["O", "1a", 0.1755, 0.1994, 0.7428], ["O", "1a", 0.2048, 0.1983, 0.5082], ["O", "1a", 0.2265, 0.4622, 0.4958], ["O", "1a", 0.2312, 0.4787, 0.7439], ["O", "1a", 0.2325, 0.4971, 0.0002], ["O", "1a", 0.2407, 0.4457, 0.2579], ["O", "1a", 0.2457, 0.2525, 0.0832], ["O", "1a", 0.2607, 0.7227, 0.4917], ["O", "1a", 0.2709, 0.7125, 0.2519], ["O", "1a", 0.2778, 0.7786, 0.006], ["O", "1a", 0.279, 0.7568, 0.7466], ["O", "1a", 0.3058, 0.022, 0.7478], ["O", "1a", 0.3152, 0.0048, 0.5051], ["O", "1a", 0.4584, 0.0208, 0.2623], ["O", "1a", 0.4657, 0.4451, 0.7507], ["O", "1a", 0.4921, 0.269, 0.9966], ["O", "1a", 0.4982, 0.6936, 0.4954], ["O", "1a", 0.5058, 0.3086, 0.507], ["O", "1a", 0.5149, 0.7348, 0.0021], ["O", "1a", 0.5381, 0.5559, 0.2498], ["O", "1a", 0.545, 0.9804, 0.7377], ["O", "1a", 0.6896, 0.997, 0.4959], ["O", "1a", 0.6973, 0.9791, 0.2523], ["O", "1a", 0.728, 0.2453, 0.2514], ["O", "1a", 0.7294, 0.2231, 0.9942], ["O", "1a", 0.7353, 0.2877, 0.7489], ["O", "1a", 0.7427, 0.2788, 0.5026], ["O", "1a", 0.7595, 0.7526, 0.9203], ["O", "1a", 0.764, 0.5667, 0.741], ["O", "1a", 0.7757, 0.5062, 0.9963], ["O", "1a", 0.7769, 0.5273, 0.2535], ["O", "1a", 0.7766, 0.541, 0.4988], ["O", "1a", 0.7989, 0.8062, 0.49], ["O", "1a", 0.8285, 0.8041, 0.2585], ["O", "1a", 0.8337, 0.9152, 0.7461], ["O", "1a", 0.8404, 0, 0.086], ["O", "1a", 0.9147, 0.1617, 0.9162], ["O", "1a", 0.9625, 0.2334, 0.4985]], "relaxed_in": "r²SCAN+U (U = 2.7 eV on Mo)", "starting_structure": "a calculated one from the Materials Cloud three-dimensional crystals database, as copied in the data set Massive Atomic Diversity"}, "values": {"formation_energy_with_its_atom_put_in_its_element_eV": 3.45, "element_as": "O₂'s fitted energy", "change_of_net_moment_muB": 6.0}, "ground_state": {"method": "r²SCAN+U", "program": "dft", "energy_above_hull_meV_per_atom": 3, "magnetic_order": "ferrimagnetic"}, "notes_on_the_results": {"notes": ["Those differ slightly, which adds to the error of any difference between the runs, and can by itself fail a check.", "Another defect let the crystal relax to a form that is 6 meV per atom lower, so the crystal is unstable at 0 K, and these numbers are for the undistorted form.", "Of the sites that DFT relaxed, the cheapest is O1.", "Relaxing moves the nearest atoms: 2 Mo by 0.14 to 0.29 Å outwards.", "The crystal's gap in r²SCAN+U is 0.90 eV, and the vacancy leaves no level deep in it, and no free electrons or holes. Its filled levels lie in the valence band or near it, so any electrons that it frees lie that low, which doesn't rule out a deep donor.", "Taken as a simple anion's, the vacancy frees two electrons. A U can hold them on single atoms, so relaxations were started with them on chosen atoms, and with none chosen. In the lowest, they go mainly to 1 Mo at 1.8 Å and 2 Mo at 4.2 Å from the empty site. The moment within those atoms' spheres is 1.5 μB, against 0.4 to 0.5 in the crystal. Every start ended in that state. Other placements may be lower.", "A learned potential (PET-OMat) gave DFT its first guesses. It also pushed the atoms around this vacancy to look for other minima, and the lowest that it reached in that way led DFT to a higher form. Also relaxed: O38 from a pushed guess, 0.06 eV higher (its largest move is Mo's 0.41 Å and its shortest new contact is Mo–O at 2.85 Å); O44 from a pushed guess, 0.07 eV higher (its largest move is Mo's 0.40 Å and its shortest new contact is Mo–O at 2.85 Å); O30 from a pushed guess, 0.08 eV higher (its largest move is Mo's 0.32 Å); O3 from a pushed guess, 0.19 eV higher; O10, 0.42 eV higher; O17, 0.43 eV higher; O37, 0.55 eV higher; O30 from its first guess, 0.60 eV higher; O38 from its first guess, 0.61 eV higher; O33, 0.62 eV higher; O9, 0.64 eV higher; O44 from its first guess, 0.64 eV higher; and 18 more. Further sites were relaxed only with that potential, which puts O24, O28, O23 and 15 more higher, though it can misrank them.", "The remaining notes are on the crystal's structure and ground state.", "The crystal's relaxation began in space group R-3 with 61 atoms in the primitive cell, and didn't keep that symmetry."]}, "run_times": {"this_property": ["The learned potential PET-OMat, relaxations of a supercell with a vacancy (60 atoms, 44 defect positions): 6.4 min on 16 vCPUs (AMD EPYC).", "r²SCAN+U relaxation in a fixed cell, 100 runs (12 k-points, spin-polarised): from 63 s (60 atoms, 8 steps) to 11 min (60 atoms, 15 steps) on 16 vCPUs, summing to 6.6 h.", "r²SCAN+U single point (61 atoms, 12 k-points, spin-polarised): 78 s on 4 vCPUs (AMD EPYC 9R45).", "r²SCAN+U single point (61 atoms, 48 k-points, spin-polarised): 7 s on one H100 GPU.", "r²SCAN+U single point, 4 runs (60 atoms, 48 k-points, spin-polarised): 87 s to 3.6 min each on 16 vCPUs, summing to 10 min.", "r²SCAN+U relaxation in a fixed cell, 7 runs (60 atoms, 12 k-points, spin-polarised): from 7.6 min (9 steps) to 31 min (11 steps) on 16 vCPUs, summing to 2.5 h.", "Together these used 150 vCPU-hours and 7 s of an H100.", "Its runs, timed or not, include those on the perfect crystal, but not any shared ones behind its element's energy."]}}